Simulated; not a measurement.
{"formula": "CrRu5Ga4", "space_group": "P4/mmm", "property": "Bader charges", "method": {"name": "r²SCAN, with Bader's analysis of the density", "program": "our DFT code", "known_error": "In our tests on over 100 crystals, our DFT code's and VASP's mean charges of an element differed by 0.01 e in the median, and by about 0.3 e at most, in perchlorates, where our DFT code's match a calculation with all the electrons."}, "notes": ["Sites are numbered by element in the order of the structure's list, and are given only where an element's atoms differ by 0.05 e or more.", "A Bader charge is not an oxidation state: in a salt it's usually smaller, and in an alloy it also counts how the atoms share the space.", "Our own script averages the atoms' charges, and gives any maximum of the density on a bond between two like atoms of a non-metal or metalloid to those atoms.", "Electrons between the atoms, as in an electride, count as an atom's unless the density has a maximum there.", "The remaining notes are on the crystal's structure and ground state.", "r²SCAN puts the magnetic metals Cr, Fe and Co too low in energy beside many of their compounds, so one that has been made can seem unstable, most of all where that element is among its competing phases.", "r²SCAN can give a metal moments that are too large, or that the real one lacks, and can choose the wrong order."], "structure": {"cell": {"a": 2.985, "c": 15.029}, "sites": [["Cr", "1a", 0, 0, 0], ["Ru", "1d", 0.5, 0.5, 0.5], ["Ru", "2h", 0.5, 0.5, 0.0984], ["Ru", "2h", 0.5, 0.5, 0.2982], ["Ga", "2g", 0, 0, 0.2004], ["Ga", "2g", 0, 0, 0.3997]], "relaxed_in": "r²SCAN", "starting_structure": "a calculated one from the Alexandria database"}, "values": {"mean_charges_e": {"Cr": 0.9, "Ru": -0.62, "Ga": 0.54}, "charges_of_unlike_sites_e": {"Ru1": -0.58, "Ru2": -0.67, "Ru3": -0.58}, "mean_basin_volumes_Å3": {"Cr": 9.6, "Ru": 16.2, "Ga": 10.8}}, "ground_state": {"method": "r²SCAN", "program": "our DFT code", "energy_above_hull_meV_per_atom": 23, "magnetic_order": "antiferromagnetic"}, "run_times": {"this_property": ["Our DFT code, r²SCAN single point with Bader charges (20 atoms, 338 k-points, spin-polarised): 61 s on 16 vCPUs (AMD EPYC)."]}}